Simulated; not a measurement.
{"formula": "C7H13Cl2N3OPt", "space_group": "P-1", "property": "Bader charges", "method": {"name": "r²SCAN+rVV10, with Bader's analysis of the density", "program": "our DFT code", "known_error": "In our tests on over 100 crystals, our DFT code's and VASP's mean charges of an element differed by 0.01 e in the median, and by about 0.3 e at most, in perchlorates, where our DFT code's match a calculation with all the electrons."}, "notes": ["Sites are numbered by element in the order of the structure's list, and are given only where an element's atoms differ by 0.05 e or more.", "A Bader charge is not an oxidation state: in a salt it's usually smaller, and in an alloy it also counts how the atoms share the space.", "Our own script averages the atoms' charges, and gives any maximum of the density on a bond between two like atoms of a non-metal or metalloid to those atoms.", "The values leave out spin–orbit coupling.", "The remaining notes are on the crystal's structure and ground state.", "In a crystal of molecules, the gap in r²SCAN+rVV10 was typically 35 to 45% narrower than by G₀W₀ in our tests.", "With spin–orbit coupling a gap in r²SCAN+rVV10 is usually too narrow, so it needn't be nearer the real one than the gap without."], "structure": {"cell": {"a": 6.95, "b": 8.585, "c": 9.776, "alpha": 73.16, "beta": 81.05, "gamma": 78.13}, "sites": [["N", "2i", 0.229, 0.2965, 0.2415], ["N", "2i", 0.2464, 0.0027, 0.2023], ["N", "2i", 0.2507, 0.816, 0.4673], ["H", "2i", 0.0068, 0.3321, 0.1067], ["H", "2i", 0.1066, 0.3992, 0.5998], ["H", "2i", 0.1091, 0.798, 0.5054], ["H", "2i", 0.1321, 0.3837, 0.2828], ["H", "2i", 0.1816, 0.5037, 0.6818], ["H", "2i", 0.2118, 0.1811, 0.8532], ["H", "2i", 0.2351, 0.3833, 0.0121], ["H", "2i", 0.2576, 0.617, 0.3753], ["H", "2i", 0.2792, 0.8845, 0.853], ["H", "2i", 0.3263, 0.6661, 0.0819], ["H", "2i", 0.3319, 0.7636, 0.5533], ["H", "2i", 0.367, 0.3295, 0.2259], ["H", "2i", 0.483, 0.6892, 0.3545], ["Pt", "2i", 0.2415, 0.0648, 0.3776], ["C", "2i", 0.168, 0.2946, 0.1019], ["C", "2i", 0.2186, 0.1247, 0.0806], ["C", "2i", 0.2319, 0.0843, 0.952], ["C", "2i", 0.2689, 0.9185, 0.9527], ["C", "2i", 0.2839, 0.8409, 0.207], ["C", "2i", 0.2937, 0.7954, 0.0809], ["C", "2i", 0.3233, 0.7281, 0.3525], ["O", "2i", 0.0728, 0.5006, 0.6302], ["Cl", "2i", 0.2372, 0.1406, 0.5874], ["Cl", "2i", 0.3638, 0.5835, 0.7893]], "relaxed_in": "r²SCAN+rVV10", "starting_structure": "a measured one from the Crystallography Open Database"}, "values": {"mean_charges_e": {"N": -1.13, "H": 0.29, "Pt": 0.73, "C": 0.22, "O": -1.24, "Cl": -0.68}, "charges_of_unlike_sites_e": {"N1": -1.09, "N2": -1.26, "N3": -1.05, "H1": 0.1, "H2": 0.6, "H3": 0.44, "H4": 0.49, "H5": 0.6, "H6": 0.09, "H7": 0.11, "H8": 0.09, "H9": 0.12, "H10": 0.11, "H11": 0.46, "H12": 0.46, "H13": 0.09, "C1": 0.27, "C2": 0.48, "C3": 0.01, "C4": -0.02, "C5": 0.48, "C6": 0.0, "C7": 0.3, "Cl1": -0.59, "Cl2": -0.77}, "mean_basin_volumes_Å3": {"N": 11.7, "H": 4.6, "Pt": 22.2, "C": 9.7, "O": 19.1, "Cl": 32.4}}, "ground_state": {"method": "r²SCAN+rVV10", "program": "our DFT code", "energy_above_hull_meV_per_atom": 158, "magnetic_order": "none"}, "run_times": {"this_property": ["Our DFT code, r²SCAN+rVV10 single point with Bader charges (54 atoms, 80 k-points): 32 s on 16 vCPUs (Intel Xeon)."]}}